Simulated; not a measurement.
{"series": "Be on C's site in 3C-SiC, at each charge, as a scatterer of heat", "what_changes": "the charge", "about": "These values are gathered from the members' own records, and the series may have further members that aren't given here. A pair of members is compared in the methods that have both. The methods disagree on it if two put it in opposite orders, each by more than any stated margin, and it's otherwise too close to tell if one is within that margin. Signs are counted likewise. A percentage is null where the mean size is within the margin. Agreement between methods doesn't show that they're right.", "quantities": [{"quantity": "the thermal resistivity that 1e20 defects per cm³ add at 300 K, in m K/kW", "methods_and_checks": ["Each value is from VASP's force constants in that method, our T-matrix for one defect, and phono3py's Boltzmann equation, with our own sum over the three lowest branches. HSE06 and PBEsol take part of their force constants from r²SCAN, so the three aren't independent. Scattering by free carriers is left out, and for dopants that give them the measured added resistivity is typically four times r²SCAN's. For other impurities r²SCAN's is typically off by a factor of 1.6, either way. Both missed our pass mark of 1.5. Defects nearly always lower the conductivity, so the tally of signs says little here."], "members": [{"member": "a charge of +4", "note": "In r²SCAN the guest has moved 1.9 Å off the site of the C that it replaces, so it isn't a plain substitution, and is more like an interstitial beside a vacancy.", "r²SCAN": 2.78, "HSE06": 2.82, "PBEsol": 3.18}, {"member": "a charge of 0", "note": "It's rough in every method, for a reason that its own record gives.", "r²SCAN": 4.6, "HSE06": 4.47, "PBEsol": 6.01}], "agreement": {"all methods": {"on_each_member's_sign": {"agree": 2, "disagree": 0}, "on_each_pair's_order": {"agree": 1, "disagree": 0}}, "HSE06 against r²SCAN": {"on_each_member's_sign": {"agree": 2, "disagree": 0}, "on_each_pair's_order": {"agree": 1, "disagree": 0}, "mean_difference": -0.045, "mean_absolute_difference_as_percent_of_the_mean_size": 2.3, "mean_absolute_difference_in_changes_between_members_as_percent_of_their_mean_size": 9.3}, "PBEsol against r²SCAN": {"on_each_member's_sign": {"agree": 2, "disagree": 0}, "on_each_pair's_order": {"agree": 1, "disagree": 0}, "mean_difference": 0.905, "mean_absolute_difference_as_percent_of_the_mean_size": 24.5, "mean_absolute_difference_in_changes_between_members_as_percent_of_their_mean_size": 55.5}}}, {"quantity": "the fall in the conductivity, as a mean over directions, at 300 K with 1e20 defects per cm³, in per cent", "methods_and_checks": ["Each value is from VASP's force constants in that method, our T-matrix for one defect, and phono3py's Boltzmann equation, with our own sum over the three lowest branches. HSE06 and PBEsol take part of their force constants from r²SCAN, so the three aren't independent. Scattering by free carriers is left out, and for dopants that give them the measured added resistivity is typically four times r²SCAN's. For other impurities r²SCAN's is typically off by a factor of 1.6, either way. Both missed our pass mark of 1.5. Defects nearly always lower the conductivity, so the tally of signs says little here."], "members": [{"member": "a charge of +4", "note": "In r²SCAN the guest has moved 1.9 Å off the site of the C that it replaces, so it isn't a plain substitution, and is more like an interstitial beside a vacancy.", "r²SCAN": 57.0, "HSE06": 59.3, "PBEsol": 59.5}, {"member": "a charge of 0", "note": "It's rough in every method, for a reason that its own record gives.", "r²SCAN": 68.7, "HSE06": 69.8, "PBEsol": 73.5}], "agreement": {"margin": 1.0, "all methods": {"on_each_member's_sign": {"agree": 2, "disagree": 0}, "on_each_pair's_order": {"agree": 1, "disagree": 0}}, "HSE06 against r²SCAN": {"on_each_member's_sign": {"agree": 2, "disagree": 0}, "on_each_pair's_order": {"agree": 1, "disagree": 0}, "mean_difference": 1.7, "mean_absolute_difference_as_percent_of_the_mean_size": 2.7, "mean_absolute_difference_in_changes_between_members_as_percent_of_their_mean_size": 10.3}, "PBEsol against r²SCAN": {"on_each_member's_sign": {"agree": 2, "disagree": 0}, "on_each_pair's_order": {"agree": 1, "disagree": 0}, "mean_difference": 3.65, "mean_absolute_difference_as_percent_of_the_mean_size": 5.8, "mean_absolute_difference_in_changes_between_members_as_percent_of_their_mean_size": 19.7}}}, {"quantity": "the guest's mean stiffness against being moved alone, as a change in per cent from that of the atom that it replaces", "methods_and_checks": ["Each value is from VASP's force constants in that method, our T-matrix for one defect, and phono3py's Boltzmann equation, with our own sum over the three lowest branches. HSE06 and PBEsol take part of their force constants from r²SCAN, so the three aren't independent. Scattering by free carriers is left out, and for dopants that give them the measured added resistivity is typically four times r²SCAN's. For other impurities r²SCAN's is typically off by a factor of 1.6, either way. Both missed our pass mark of 1.5."], "members": [{"member": "a charge of +4", "note": "In r²SCAN the guest has moved 1.9 Å off the site of the C that it replaces, so it isn't a plain substitution, and is more like an interstitial beside a vacancy.", "r²SCAN": -55.0, "HSE06": -54.0, "PBEsol": -53.0}, {"member": "a charge of 0", "note": "It's rough in every method, for a reason that its own record gives.", "r²SCAN": -43.0, "HSE06": -41.0, "PBEsol": -40.0}], "agreement": {"margin": 2.0, "all methods": {"on_each_member's_sign": {"agree": 2, "disagree": 0}, "on_each_pair's_order": {"agree": 1, "disagree": 0}}, "HSE06 against r²SCAN": {"on_each_member's_sign": {"agree": 2, "disagree": 0}, "on_each_pair's_order": {"agree": 1, "disagree": 0}, "mean_difference": 1.5, "mean_absolute_difference_as_percent_of_the_mean_size": 3.1, "mean_absolute_difference_in_changes_between_members_as_percent_of_their_mean_size": 8.3}, "PBEsol against r²SCAN": {"on_each_member's_sign": {"agree": 2, "disagree": 0}, "on_each_pair's_order": {"agree": 1, "disagree": 0}, "mean_difference": 2.5, "mean_absolute_difference_as_percent_of_the_mean_size": 5.1, "mean_absolute_difference_in_changes_between_members_as_percent_of_their_mean_size": 8.3}}}]}